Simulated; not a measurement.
{"film": "amorphous Ga–Zn oxide (Ga:Zn = 1:2)", "defect": "an oxygen vacancy", "method": "Plane-wave PAW DFT in VASP 6.6.1, with the potentials In_d, Ga_d_GW, Zn, O and H, at 450 eV, in a periodic amorphous cell of about 72 metal atoms, made self-consistent at the one k-point (¼, ¼, ¼). Each run begins with a rough one in PBEsol, which in a charged cell gives a BRMIX warning, as it starts from neutral atoms. Every run is a single point at a structure that r²SCAN relaxed in our DFT code, in a cell that a learned potential had quenched. A defect's structure is a minimum from a search about one site. It needn't be the lowest there, nor its charge the stable one. The cell has one defect for about 100 O, and a uniform background cancels any charge. Its O are matched to the perfect film's by the least movement, which also names any vacant site, and a distance from the defect is from the nearest of that site and its H. r²SCAN and LAK are meta-GGAs, and HSE06 is a screened hybrid. A quadrupole coupling, as NMR sees it, is C_Q = eQV_zz/h, where V_zz is the largest principal value in size of the electric field gradient at the nucleus, with the atoms at rest and no spin. η is that tensor's asymmetry, from 0 to 1, and near 1 the sign of C_Q means little. Q is 2.85783 for ²H, −25.58 for ¹⁷O, 772 for ¹¹⁵In, 107 for ⁷¹Ga and 122 for ⁶⁷Zn, in mb (Pyykkö, Mol. Phys. 116, 1328, 2018), the last good to 8%. The cores are frozen, so their polarisation is left out. The atoms described are any H, any hydroxyl's O, the nearest metal to any H on metal and, where electrons are trapped, the nearby metal or pair of metals whose spheres gain most s electrons in r²SCAN. Beside an H, those must also match the metals that hold the electrons in our DFT code. If that leaves no O or no metal, the most changed one is added, which is that within 4 Å whose 1s level the defect moves most, up or down. In, Ga and Zn count as bonded to O within 2.65, 2.35 and 2.5 Å, and to H within 2.45, 2.2 and 2.25, and H to O within 1.3.", "film's_making": "The film is modelled by 7 cubic, periodic and stoichiometric cells of 156 atoms, with no surface and no hydrogen of their own. A learned potential cooled each from a melt, at 30 K/ps from 1,900 to 700 K, at no pressure. Most compositions were cooled more slowly, but those like this one then tend to crystallise. 1 more of this film's cells was dropped for beginning to crystallise. r²SCAN relaxed the cells to zero pressure, though a cube keeps a shear stress of about 1 GPa, and aged them: it put a vacancy (neutral, and +2) or a proton at each O, or a hydride beside each metal atom, relaxed, undid that and relaxed again, and kept any form that was over 0.04 eV lower with no O–O or metal–metal bond. A wider search can still find lower ones. A sputtered or ALD film isn't made so, and its structure may differ.", "known_errors": "Against PySCF's r²SCAN with all electrons in 11 small molecules, the gradients at In, Ga and Zn were on average 10 to 12% too small with the usual potentials, and 2 to 4% with semicore ones, which free the next s and p shells. With either they were about 4% too small at O, and 3% too large at H. In four cells of amorphous InGaZnO₄, semicore potentials raised In's by 10%, Ga's by 9% and Zn's by 4%. No value here is corrected for that. In five defects' cells with the usual potentials, a cutoff of 600 eV or four k-points moved an element's in r²SCAN by under 1% on average. No larger cell was tried, and no second code has repeated a film.", "lab_check": "Against seven measured couplings of Zn, Ga and O in crystalline oxides and hydroxides, r²SCAN's median miss was 20%, which misses our bar of 15%, LAK's 20% and HSE06's 18%. r²SCAN's were 20 to 26% too small at three Ga, 43% at the one Zn, and up to 17% too large at three O. With semicore potentials, which we tried afterwards, its median miss was 18%. We found none at In or H, or in a film.", "series": "Quadrupole couplings: oxygen vacancies in amorphous Ga–Zn oxide (Ga:Zn = 1:2)", "cell": {"name": "cell 4, site 120", "atoms_with_no_defect": "Ga24 Zn48 O84", "side_Å": 12.56, "film's_density_g/cm³": 5.14}, "charge": "+2", "metals_about_the_vacant_site_in_the_perfect_film": "Zn4", "atoms_within_4_Å_of_the_defect_or_described_below,_by_their_numbers_in_this_cell,_xyz_in_Å": "the vacant site: 0.00 0.00 0.00; Zn 39: -1.33 -1.83 0.66; Zn 26: -0.08 -1.13 -2.19; O 136: 1.41 -1.83 -1.32; O 92: 2.12 -0.25 1.62; Zn 29: 2.59 -0.86 -0.09; O 78: -1.69 2.09 0.62; O 106: -1.40 -2.11 -1.10; Zn 44: 0.08 2.32 1.64; Zn 64: -2.01 2.04 -1.46; Zn 63: 0.99 -1.54 2.66; O 79: -0.91 -2.02 2.45; O 150: -3.02 -0.88 1.08; O 148: -0.29 2.57 -2.17; O 103: -1.32 -0.06 -3.11; O 130: 1.73 2.86 0.73; Ga 12: -3.16 0.99 1.02; O 96: 3.45 0.52 -1.21; O 114: 0.24 1.62 3.37; O 141: -3.51 0.87 -1.00; Zn 59: 1.02 3.53 -1.23", "nuclei": [{"nucleus": "¹⁷O of atom 79", "is": "the most changed O within 4 Å", "neighbours_(and_how_many_O_each_metal_has)": "Zn at 1.84 Å (3 O), Zn at 1.98 Å (4 O), Zn at 2.00 Å (4 O), Zn at 2.02 Å (4 O)", "from_the_defect_Å": 3.3, "in_the_perfect_film": "Zn at 1.90 Å (4 O), Zn at 1.98 Å (4 O), Zn at 1.98 Å (4 O), Zn at 2.03 Å (4 O)", "moved_from_there_Å": 0.23, "in_the_perfect_film_in_r²SCAN": {"C_Q_MHz": -2.21, "η": 0.9}, "C_Q_MHz": {"r²SCAN": 1.44, "LAK": 1.48, "HSE06": 1.41}, "η": {"r²SCAN": 0.36, "LAK": 0.35, "HSE06": 0.35}}, {"nucleus": "⁶⁷Zn of atom 39", "is": "the most changed metal within 4 Å", "neighbours": "O at 1.79, 1.84 and 1.98 Å; nearest metal Zn at 2.79 Å", "from_the_defect_Å": 2.36, "in_the_perfect_film": "O at 1.90, 1.91, 1.96 and 2.04 Å; nearest metal Zn at 2.71 Å", "moved_from_there_Å": 0.51, "in_the_perfect_film_in_r²SCAN": {"C_Q_MHz": 24.1, "η": 0.9}, "C_Q_MHz": {"r²SCAN": 55.2, "LAK": 55.5, "HSE06": 56.5}, "η": {"r²SCAN": 0.76, "LAK": 0.74, "HSE06": 0.84}}], "other_atoms_within_4_Å": {"columns": "the atom (and its neighbours), its distance from the defect in Å, C_Q in MHz in the perfect film in r²SCAN, the same here in r²SCAN, LAK and HSE06, and η here in r²SCAN", "rows": ["Zn 26 (3 O, was 4 O) 2.47 -21.4 48.7 49.0 49.8 0.68", "O 136 (GaZn2, was GaZn3) 2.66 5.29 5.54 5.25 5.68 0.75", "O 92 (GaZn2) 2.68 -2.67 3.42 3.25 3.55 0.50", "Zn 29 (4 O, was 5 O) 2.73 16.2 25.8 26.2 26.3 0.91", "O 78 (GaZn3) 2.75 -2.46 2.45 2.43 2.47 0.77", "O 106 (GaZn2, was GaZn3) 2.76 -2.51 5.25 5.06 5.33 0.40", "Zn 44 (4 O) 2.84 19.8 23.3 23.8 23.8 0.78", "Zn 64 (4 O) 3.21 -22.8 -26.5 27.0 -27.6 1.00", "Zn 63 (4 O) 3.23 34.1 18.8 19.1 19.1 0.65", "O 150 (GaZn3) 3.32 2.48 2.12 1.98 2.25 0.73", "O 148 (Zn4) 3.38 -2.73 -2.59 -2.43 -2.69 0.45", "O 103 (GaZn2) 3.38 4.81 4.95 4.62 5.10 0.65", "O 130 (GaZn3) 3.42 3.20 3.18 3.00 3.27 0.28", "Ga 12 (5 O) 3.47 22.0 18.4 18.7 19.0 0.94", "O 96 (GaZn3) 3.69 2.58 2.59 2.39 2.73 0.62", "O 114 (GaZn2) 3.75 5.13 5.24 4.85 5.45 0.33", "O 141 (Ga2Zn2) 3.75 -3.64 3.61 3.35 3.78 0.73", "Zn 59 (4 O) 3.87 28.6 31.5 32.1 32.1 0.60"]}, "run_times": ["r²SCAN ground state, with core levels and field gradients, in VASP, 2 runs (155 to 156 atoms): 490 to 521 s each on 16 vCPUs (Intel Xeon).", "LAK ground state, with core levels and field gradients, in VASP (155 atoms): 522 s on 16 vCPUs (Intel Xeon).", "HSE06 ground state, with core levels and field gradients, in VASP (155 atoms): 3,580 s on 16 vCPUs (AMD EPYC)."]}